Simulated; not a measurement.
{"formula": "ZrMn6Sn6", "space_group": "P6/mmm", "property": "phonon-limited electrical resistivity", "method": {"name": "An attempt at harmonic phonons and their coupling to each spin's electrons by linear response in PBEsol, without spin–orbit coupling, and then at the Boltzmann equation with the spins held as they came out, whose result our own script scales to the converged plasma energies", "program": "dft"}, "notes": ["Magnons and disorder of the spins are left out. They add to the resistivity and mix the two spins' currents, the more so the nearer the ordering temperature is, which isn't calculated here.", "These numbers are for spins that are held in order, which can itself make directions differ. If the real crystal orders only below 300 K, or not at all, then at 300 K its current isn't polarised, and any disordered moments may scatter more than the phonons do.", "It's in PBEsol since we don't run r²SCAN's linear response on magnets.", "The remaining notes are on the crystal's structure and ground state.", "r²SCAN can give a metal moments that are too large, or that the real one lacks, and can choose the wrong order.", "r²SCAN's large moments on Mn made several metals' volumes over 5% too large in our tests."], "caution": "Some of these results are doubtful; see the notes after them.", "values": {"resistivity_300K_microohm_cm": null}, "structure": {"cell": {"a": 5.562, "c": 9.138}, "sites": [["Zr", "1a", 0, 0, 0], ["Mn", "6i", 0.5, 0, 0.2453], ["Sn", "2c", "1/3", "2/3", 0], ["Sn", "2d", "1/3", "2/3", 0.5], ["Sn", "2e", 0, 0, 0.3286]], "relaxed_in": "r²SCAN", "starting_structure": "a calculated one from the Materials Project"}, "ground_state": {"method": "r²SCAN", "program": "dft", "energy_above_hull_meV_per_atom": 7, "magnetic_order": "antiferromagnetic"}, "notes_on_the_results": {"notes": ["No value is given. It is a semimetal or a poor metal, with a plasma energy of 1.20 eV and 0.15 states per eV per atom in PBEsol for both spins together, whose few or slow carriers depend too much on the functional and the mesh.", "The run's numbers follow all the same. They may be far off.", "The DFT code relaxed the crystal again in PBEsol, starting from the ground state's magnetic order, where its volume is 11.7% smaller. The moments within its atoms' spheres are 38% below the ground state's. Linear response gave its harmonic phonons and their coupling to each spin's electrons, on a mesh that stands for a supercell 16 Å wide.", "With the spins held as they came out, the Boltzmann equation gives a perfect crystal 58.3 μΩ cm from phonons at 300 K, as the inverse of its mean conductivity. It is 85.2 in the plane of a and b, and 35.7 along c. The mean free path, weighted by the current, is 12.6 nm.", "Carriers, in PBEsol: those of each spin have a plasma energy of 0.85 eV and 0.077 states per eV per atom, with λ = 0.073 and λ_tr = 0.074. λ_tr counts each collision by how much it turns the current.", "The two spins conduct alike along every direction, so the current isn't polarised.", "By Drude's formula, the resistivity is scaled from the plasma energies on the Fermi surface's mesh to the converged ones. On half as many points along each axis of that mesh, it differs by up to 24%. For a spin that carries much of the current, the density of states on the mesh for the Fermi surface is 8% below the converged one, so λ is probably about as much too low. The phonons' own mesh wasn't refined. The phonons were calculated directly at none of the wavevectors that would double the magnetic cell, so an instability there could be missed."], "on_the_method": {"known_error": "It leaves out magnons and disorder of the spins, and in our tests it gave 0.24 to 0.79 times the measured resistivities of seven magnets that are ordered at 300 K, and Fe's current a polarisation of 21%, against 77% measured in a film (arXiv:2412.20531). Those runs had passed the checks that this one failed."}}, "run_times": {"this_property": ["PBEsol single point (26 atoms, 32 k-points, spin-polarised): 23 s on 4 vCPUs (Intel Xeon).", "PBEsol single point (26 atoms, 300 k-points, spin-polarised): 39 s on 16 vCPUs (AMD EPYC).", "PBEsol relaxation (26 atoms, 98 k-points, spin-polarised, 7 steps): 43 s on 16 vCPUs (AMD EPYC).", "PBEsol DFPT electron–phonon coupling with its ground state and Boltzmann resistivity (26 atoms, 72 k-points, 9-point q-mesh, 1,944-point fine k- and q-mesh, spin-polarised): 11 h on 60 vCPUs (Intel Xeon).", "Together these used 648 vCPU-hours."]}}